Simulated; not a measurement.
{"formula": "HSeF", "space_group": "P1", "property": "optical response and colour of a metal", "method": {"name": "r²SCAN+rVV10", "program": "dft", "known_error": "In our tests on 21 metals, its reflectance near 633 nm missed the measured one by 4 percentage points in the median, but by 19 to 28 in copper, TiN and AuAl₂, and in an earlier test by 38 in VN."}, "notes": ["The spectrum is that of independent particles, without local fields or spin–orbit coupling. The free electrons' damping isn't calculated, but taken as 0.1 eV. The transitions between bands are smeared by 0.1 eV, and their lifetimes, which would smooth peaks and dips, are left out.", "Local fields would change ε most for light polarised perpendicular to its layers."], "caution": "The crystal's structure or ground state is in some doubt; see the notes after the results.", "values": {"unscreened_plasma_energy_of_free_electrons_eV": null, "polarisation_of_plasmon_and_onset": "none, as they are those of the mean ε", "lowest_plasmon_eV": null, "interband_onset_eV": null, "reflectance_percent": {"450 nm": 29, "550 nm": 35, "633 nm": 38, "650 nm": 37}, "permittivity_at_633_nm": {"ε1": 1.8, "ε2": 14}, "dip_in_reflectance": {"wavelength_nm": 480, "reflectance_percent": 26}, "interband_ε2": {"0.5 eV": 20, "0.75 eV": 14, "1 eV": 11, "1.25 eV": 9.2, "1.5 eV": 9.3, "2 eV": 13, "3 eV": 4.6, "5 eV": 4.5}, "colour_CIELAB": {"L*": 65, "a*": 3, "b*": 8, "C*": 8}, "sunlight_absorbed_by_an_opaque_piece_percent": 66, "daylight_through_a_10_nm_film_percent": 59, "width_of_hyperbolic_range_eV": 0.7, "absorption_of_a_small_sphere_in_water_um2_per_um3": {"400 to 700 nm": 10, "700 to 1350 nm": 2.6}, "mean_interband_ε2_from_800_to_2500_nm": 12}, "structure": {"cell": {"a": 3.601, "b": 3.794, "c": 6.701, "alpha": 86.86, "beta": 85.28, "gamma": 88.9}, "sites": [["H", "1a", 0, 0, 0], ["H", "1a", 0.079, 0.4984, 0.0044], ["Se", "1a", 0.268, 0.1743, 0.4484], ["Se", "1a", 0.8141, 0.7503, 0.5562], ["F", "1a", 0.2353, 0.7072, 0.0129], ["F", "1a", 0.8434, 0.216, 0.9916]], "relaxed_in": "r²SCAN+rVV10", "starting_structure": "a calculated one from the Alexandria database"}, "ground_state": {"method": "r²SCAN+rVV10", "program": "dft", "energy_above_hull_meV_per_atom": 88, "magnetic_order": "none"}, "notes_on_the_results": {"notes": ["A reflectance is a flat surface's at normal incidence, and the colour is that of its mirror reflection in daylight. They and ε are means over polarisations. The film is free-standing, and the sunlight is AM1.5G. The sphere is far smaller than the wavelength, and a value for a range is a mean over photon energy. The dip is the lowest clear local minimum from 390 to 750 nm, and its place is only rough.", "The crystal is so anisotropic that the film is calculated from the whole tensor of ε, and not from its mean. The film's value is the daylight that passes through flat grains which are much wider than the wavelength, averaged over all their orientations, for unpolarised light that falls face on. A single crystal 10 nm thick would pass 33 to 72%, depending on its orientation. A film whose grains are far smaller than its thickness would pass 50%, by Bruggeman's effective medium. We haven't tested either model of the grains against a measured film, and grains of a size between them can give a value outside both.", "In this method it is a semimetal, whose few free carriers depend on how the Fermi level is smeared. Their plasma energy comes out about 0.6 eV (1.1 at 44° from b, 0.3 at 43° from a and 0.0 perpendicular to the ab plane), which is too rough to count as a value, and the plasmon gets none either.", "Up to 8 eV, the mean ε₂ of the transitions between bands has local peaks of 14 at 1.8 eV, 6.3 at 3.8 eV and 6.7 at 4.7 eV. It is already over 1 at 0.3 eV, the lowest energy that is looked at, so no onset is given.", "At 633 nm, by axis, ε is −1.8 + 21i at 27° from a, 2.9 + 2.1i at 14° from c and 4.1 + 18i at 31° from b. Depending on the polarisation, the reflectance runs from 7 to 56%, a contrast of 48 points by the unrounded values.", "Between 0.5 and 5 eV, a small sphere of it in water absorbs with its most prominent peak at 4.24 eV, where its cross-section for each volume is 83 μm² per μm³ and ε is −3.2 + 2.1i for the polarisation that absorbs most. The sphere's plasmon needs ε₁ near −3.5 and a small ε₂.", "From 2.98 eV to 3.68 eV the crystal is hyperbolic: ε₁ is negative for one polarisation and positive for another, and in both larger in size than ε₂. The loss matters least at 3.24 eV, where ε is −8.6 + 4.9i at 44° from b and 3.2 + 0.14i along c. Its lower end is set by the negative ε₁, and just beyond it ε is −11 + 11i at 43° from b. Its upper end is set by the negative ε₁, and just beyond it ε is −4.0 + 4.0i at 44° from b. The next widest such range is from 3.98 to 4.39 eV.", "The remaining notes are on the crystal's structure and ground state.", "The ground state's bands, in r²SCAN+rVV10, touch or overlap only slightly, and that functional can close a real gap."]}, "run_times": {"this_property": ["r²SCAN+rVV10 single point with independent-particle optics (6 atoms, 360 k-points, 53 bands, k·p interpolation between the k-points): 1.8 min on 4 vCPUs (Intel Xeon)."]}}